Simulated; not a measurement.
{"formula": "Sc2C", "space_group": "Pnnm", "property": "electric field gradients and quadrupole couplings", "method": {"name": "r²SCAN", "program": "dft", "known_error": "In our tests on 74 crystals, 83 quadrupole couplings of various elements lay typically 10% from the measured ones, and within 25% four times in five, though small ones can be far off."}, "notes": ["The gradients are for atoms at rest. Vzz is the tensor's principal value of largest size. A coupling is the size of eQVzz/h, for the isotope's tabulated quadrupole moment Q (Stone, IAEA, INDC(NDS)-0833, 2021)."], "caution": "Some of these results are doubtful; see the notes after them.", "values": {"sites": {"Sc": {"Vzz_1e21_V_per_m2": -6.32, "asymmetry": 0.71, "Vzz_axis": "towards a neighbouring C", "isotope": "45Sc", "quadrupole_coupling_size_MHz": 33.6, "highest_NQR_line_MHz": 6.81}, "C": {"Vzz_1e21_V_per_m2": -0.76, "asymmetry": 0.52}}}, "structure": {"cell": {"a": 5.502, "b": 5.547, "c": 3.34}, "sites": [["Sc", "4g", 0.2807, 0.3171, 0], ["C", "2a", 0, 0, 0]], "relaxed_in": "r²SCAN", "starting_structure": "a calculated one from the Alexandria database"}, "ground_state": {"method": "r²SCAN", "program": "dft", "energy_above_hull_meV_per_atom": 92, "magnetic_order": "none"}, "notes_on_the_results": {"notes": ["At C, a coarser mesh of k-points may change the gradient by up to a quarter, or by 0.04 × 10²¹ V/m² where it is small.", "The remaining notes are on the crystal's structure and ground state.", "The crystal lies 92 meV per atom above another structure of this formula, one built by analogy with a form of Lu₂C, in space group R-3m."]}, "run_times": {"this_property": ["r²SCAN single point with electric field gradients (6 atoms, 3,872 k-points): 13 s on 16 vCPUs (Intel Xeon).", "r²SCAN single point with electric field gradients (6 atoms, 1,792 k-points): 14 s on 4 vCPUs (AMD EPYC).", "Together these used 4.4 vCPU-minutes."]}}